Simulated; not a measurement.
{"series": "Guests making the same hops into vacancies of amorphous Cu₅₀Zr₅₀, in which only the guest changes", "guest": "Rh", "host": "amorphous Cu₅₀Zr₅₀", "what": "One Rh atom on a site of Cu or Zr, hopping into a vacancy of that site's element beside it. A real glass needn't diffuse by vacancies, which can close up, above all when it's warm.", "method": "Plane-wave PAW DFT in our DFT code, in neutral cells at the host's own lattice, with a Gaussian smearing of 0.1 eV and no vibrational terms. r²SCAN relaxed the atoms to about 0.025 eV/Å, and ran climbing-image elastic bands to 0.06, at the one k-point (¼, ¼, ¼) and without the program's default test that a top has only one unstable direction. Its energies are single points with a search for lower electronic states, on a shifted 2×2×2 mesh, with a smooth cutoff centred on 510 eV, and are extrapolated to no smearing. PBEsol and RPBE have the same structures, scaled to the host's volume in that functional, with no relaxation or search of their own, so a very low barrier can come out negative. They start from r²SCAN's state, or for a foreign guest from V to Ni afresh, with a moment on it.", "search": "The learned potential PET-MAD-S 1.6 tried 96 random vacancies, each with up to three of its nearest like atoms. 54 stayed open at both ends of a hop with a barrier, and each took its easiest such hop. r²SCAN ran 12 of them for the host's own atom, and these are among those that it confirmed. So they aren't a fair sample of all its sites, and probably favour that atom over a guest. A guest starts from that atom's band. The potential also relaxed three bowed paths for it, and r²SCAN ran the lowest that went another way, if that was about as low. Other neighbours' hops, and the vacancy's way back round the guest, weren't tried.", "definitions": "The substitution energy is that of exchanging a host atom for the guest, with both elements as reservoirs. It and the binding count from any lower state to which the host relaxed once its atom was put back (host_settled_by_eV). A vacancy's formation energy is against its own element too. The binding is positive where the guest makes the vacancy cheaper to form. The barrier is the path's top over its start. The activation over the host's own atom is the guest's barrier, less that atom's on the same hop and less the binding. An element's reference is its crystal, relaxed in each functional: face-centred cubic Rh; face-centred cubic Cu; hexagonal close-packed Zr. A rate is (kT/h) exp(−barrier/kT), with that prefactor assumed, for a guest that is already at the start. It ignores the hop back, and so is no rate of diffusion. Neighbours lie within 0.45 Å of the sum of the two covalent radii. Charges and volumes are Bader's, and are null where the program warned of unstable basins at or beside the guest, and for Be, whose charges proved erratic. Moments are Hirshfeld's, and in a host that is otherwise no magnet a small one on the cell alone may be an artefact. atoms_near lists those within 3.6 Å of the guest, by their x, y and z from it in Å. band is at the one k-point, and gives each image's distance of the guest from its start in Å, and its energy in eV. Of the other bands, an unfinished one was usually stopped as too high, so its top is no saddle, and one to no well ends under 0.05 eV below its top. band's_warnings are the program's own codes. estimated_change_at_a_relaxed_volume_eV comes from the pressures and the bulk modulus, and isn't included in any value.", "lab_check": "This missed its check. In 14 cases in glasses of metals alone, changes between guests in the main method's mean activation over the host's own atom were set against those in measured activation energies of diffusion (Hahn et al., 1987; Dörner and Mehrer, 1991; Sharma et al., 1994; Faupel et al., 2003). They were off by a mean of 0.28 eV, or 99% of their measured size, and 3 of the 6 over 0.3 eV had the right sign. No barrier, binding, substitution energy or vacancy's energy was checked by itself.", "known_errors": "Sites differ, and one guest's barriers in one host scatter by a median 60% of their mean. A missed path leaves a barrier too high. Twice as many bowed paths from another seed moved 48 barriers by a mean of 0.000 eV (0.0% of their mean size). Going from the one k-point to the mesh moved 1309 barriers of voids and vacancies by a mean of 0.05 eV (5% of their mean size), and a 3×3×3 mesh then moved 16 voids' barriers by a mean of 0.02 eV (1% of their mean size). VASP's r²SCAN, on the same structures, differed from 23 barriers by a mean of 0.005 eV (0.5% of their mean size). The test of a top's order left 13 voids' barriers unchanged, 12 of them in metallic glasses. Three more, in trial cells of nitrides, gave no comparison, as the repeat found a lower start. No larger cell was tried.", "the_host": {"cells": "3 periodic cells with no surface, chosen from four or five for a low energy and no strong Bragg peak, though so small a cell can be partly ordered or demixed. Learned potentials quenched them from the melt (NEP89, under 1 GPa, at about 1 and 6 K/ps). The learned PET-MAD-S 1.6 annealed each briefly and kept whichever of 530 or more local disturbances, swaps of unlike atoms among them, lowered it, and r²SCAN relaxed it to about zero stress. Such a glass can still settle further, and a deposited film can be more porous, less pure or crystalline.", "atoms_in_a_cell": {"Cu": 50, "Zr": 50}, "in_r²SCAN_without_spin": {"density_g_cm3": 7.39, "one_cell's_rough_bulk_modulus_GPa": 120, "states_at_the_Fermi_level_per_eV_and_atom": 0.82}}, "over_the_hops": {"on_Cu_sites": {"substitution_energy_eV": {"count": 3, "mean": {"r²SCAN": -1.27, "PBEsol": -1.12, "RPBE": -1.19}, "r²SCAN's_range": [-1.16], "r²SCAN's_standard_error": 0.09, "methods'_agreement_beyond_0.05_eV": {"on_each_member's_sign": {"agree": 3, "disagree": 0}, "on_each_pair's_order": {"agree": 2, "disagree": 0, "too_close_to_tell": 1}}}, "binding_to_the_vacancy_eV": {"count": 3, "mean": {"r²SCAN": 0.15, "PBEsol": 0.14, "RPBE": 0.13}, "r²SCAN's_range": [0.06, 0.29], "r²SCAN's_standard_error": 0.07, "methods'_agreement_beyond_0.05_eV": {"on_each_member's_sign": {"agree": 2, "disagree": 0, "too_close_to_tell": 1}, "on_each_pair's_order": {"agree": 3, "disagree": 0}}}, "barrier_eV": {"count": 3, "mean": {"r²SCAN": 0.86, "PBEsol": 0.86, "RPBE": 0.82}, "r²SCAN's_range": [0.13, 1.9], "r²SCAN's_standard_error": 0.53, "methods'_agreement_beyond_0.05_eV": {"on_each_member's_sign": {"agree": 3, "disagree": 0}, "on_each_pair's_order": {"agree": 3, "disagree": 0}}}, "activation_over_the_host's_own_atom_eV": {"count": 3, "mean": {"r²SCAN": -0.14, "PBEsol": -0.1, "RPBE": -0.06}, "r²SCAN's_range": [-0.28, -0.01], "r²SCAN's_standard_error": 0.08, "methods'_agreement_beyond_0.05_eV": {"on_each_member's_sign": {"agree": 1, "disagree": 0, "too_close_to_tell": 2}, "on_each_pair's_order": {"agree": 3, "disagree": 0}}}}, "on_Zr_sites": {"substitution_energy_eV": {"count": 1, "mean": {"r²SCAN": -0.55, "PBEsol": -0.48, "RPBE": -0.51}, "methods'_agreement_beyond_0.05_eV": {"on_each_member's_sign": {"agree": 1, "disagree": 0}}}, "binding_to_the_vacancy_eV": null, "barrier_eV": null, "activation_over_the_host's_own_atom_eV": null}}, "hops": [{"hop": 1, "cell": 1, "between_sites_of": "Cu", "doubts": ["Some of these results are doubtful; see the notes after them."], "barrier_eV": {"r²SCAN": 0.57, "PBEsol": 0.58, "RPBE": 0.57}, "end_over_start_eV": {"r²SCAN": 0.57, "PBEsol": 0.6, "RPBE": 0.62}, "substitution_energy_eV": {"r²SCAN": -1.16, "PBEsol": -0.99, "RPBE": -1.08}, "binding_to_the_vacancy_eV": {"r²SCAN": 0.12, "PBEsol": 0.11, "RPBE": 0.11}, "activation_over_the_host's_own_atom_eV": {"r²SCAN": -0.12, "PBEsol": -0.12, "RPBE": -0.04}, "barrier_of_the_host's_own_atom_eV": {"r²SCAN": 0.57, "PBEsol": 0.59, "RPBE": 0.5}, "vacancy's_formation_energy_with_no_guest_eV": {"r²SCAN": 0.63, "PBEsol": 0.57, "RPBE": 0.49}, "log10_of_the_hop's_rate_per_s": {"100 °C": {"r²SCAN": 5.2, "PBEsol": 5.1, "RPBE": 5.2, "spread": 0.1}, "400 °C": {"r²SCAN": 8.9, "PBEsol": 8.8, "RPBE": 8.9, "spread": 0.1}}, "in_r²SCAN": {"with_no_vacancy": {"distance_from_the_site_Å": 0.1, "neighbours": {"Cu": {"count": 4, "shortest_Å": 2.56, "mean_Å": 2.7}, "Zr": {"count": 6, "shortest_Å": 2.63, "mean_Å": 2.73}}, "charge_e": null, "moment_μB": 0.0}, "at_the_start": {"neighbours": {"Cu": {"count": 4, "shortest_Å": 2.6, "mean_Å": 2.83}, "Zr": {"count": 6, "shortest_Å": 2.62, "mean_Å": 2.72}}, "charge_e": null, "moment_μB": 0.0}, "at_the_top": {"neighbours": {"Cu": {"count": 3, "shortest_Å": 2.6, "mean_Å": 2.78}, "Zr": {"count": 6, "shortest_Å": 2.53, "mean_Å": 2.9}}, "charge_e": -1.38, "volume_Å³": 22.8, "moment_μB": 0.0}, "moving_most_across_the_top": "the guest", "at_the_end": {"neighbours": {"Cu": {"count": 4, "shortest_Å": 2.5, "mean_Å": 2.72}, "Zr": {"count": 6, "shortest_Å": 2.55, "mean_Å": 2.94}}, "charge_e": -1.36, "volume_Å³": 22.6, "moment_μB": 0.0}, "jump_Å": 1.76, "neighbours_left_behind": 4, "other_atoms_that_moved_over_1_Å": [], "band": [[0.0, 0.0], [0.2, 0.03], [0.4, 0.13], [0.7, 0.29], [1.0, 0.5], [1.4, 0.59], [1.8, 0.57]], "moved_with_spin": false, "rise_in_the_cell's_pressure_from_start_to_top_GPa": 0.04, "estimated_change_at_a_relaxed_volume_eV": {"barrier": 0.0}}, "notes_on_the_results": {"doubts": ["The end lies under 0.05 eV below the top, on the band or in the single points, so the guest may fall straight back."]}}, {"hop": 2, "cell": 1, "between_sites_of": "Zr", "no_barrier": "Beside this guest, a host atom (Cu) moved into the vacancy, so the guest doesn't make this hop.", "no_binding": "The vacancy didn't stay open beside this guest.", "substitution_energy_eV": {"r²SCAN": -0.55, "PBEsol": -0.48, "RPBE": -0.51}, "barrier_of_the_host's_own_atom_eV": {"r²SCAN": 0.26, "PBEsol": 0.25, "RPBE": 0.29}, "vacancy's_formation_energy_with_no_guest_eV": {"r²SCAN": 2.32, "PBEsol": 2.31, "RPBE": 2.01}, "in_r²SCAN": {"with_no_vacancy": {"distance_from_the_site_Å": 0.2, "neighbours": {"Cu": {"count": 6, "shortest_Å": 2.71, "mean_Å": 2.8}, "Zr": {"count": 7, "shortest_Å": 2.67, "mean_Å": 3.09}}, "charge_e": null, "moment_μB": 0.0}, "at_the_start": {"neighbours": {"Cu": {"count": 5, "shortest_Å": 2.67, "mean_Å": 2.71}, "Zr": {"count": 7, "shortest_Å": 2.71, "mean_Å": 3.01}}, "charge_e": null, "moment_μB": 0.0, "cell's_moment_μB": 0.8}}}, {"hop": 3, "cell": 2, "between_sites_of": "Cu", "barrier_eV": {"r²SCAN": 1.9, "PBEsol": 1.88, "RPBE": 1.8}, "end_over_start_eV": {"r²SCAN": -0.09, "PBEsol": -0.11, "RPBE": -0.01}, "substitution_energy_eV": {"PBEsol": -1.31, "RPBE": -1.36}, "binding_to_the_vacancy_eV": {"r²SCAN": 0.06, "PBEsol": 0.04, "RPBE": 0.06}, "activation_over_the_host's_own_atom_eV": {"r²SCAN": -0.01, "PBEsol": 0.01, "RPBE": 0.06}, "barrier_of_the_host's_own_atom_eV": {"PBEsol": 1.83}, "vacancy's_formation_energy_with_no_guest_eV": {"PBEsol": 1.41, "RPBE": 1.33}, "log10_of_the_hop's_rate_per_s": {"100 °C": {"r²SCAN": -12.7, "PBEsol": -12.6, "RPBE": -11.4, "spread": 1.3}, "400 °C": {"r²SCAN": -1.1, "PBEsol": -1.0, "RPBE": -0.3, "spread": 0.8}}, "in_r²SCAN": {"with_no_vacancy": {"distance_from_the_site_Å": 0.2, "neighbours": {"Cu": {"count": 2, "shortest_Å": 2.8, "mean_Å": 2.96}, "Zr": {"count": 9, "shortest_Å": 2.62, "mean_Å": 2.88}}, "charge_e": -2.17, "volume_Å³": 25.1, "moment_μB": 0.0, "cell's_moment_μB": 1.4}, "at_the_start": {"neighbours": {"Cu": {"count": 1, "shortest_Å": 2.75, "mean_Å": 2.75}, "Zr": {"count": 9, "shortest_Å": 2.61, "mean_Å": 2.86}}, "charge_e": null, "moment_μB": 0.0, "cell's_moment_μB": 0.4}, "at_the_top": {"neighbours": {"Cu": {"count": 2, "shortest_Å": 2.94, "mean_Å": 3.04}, "Zr": {"count": 6, "shortest_Å": 2.48, "mean_Å": 2.8}}, "charge_e": null, "moment_μB": 0.0, "cell's_moment_μB": 0.8, "atoms_near": "Zr 1.70 -0.75 -1.64; Zr -1.58 1.48 1.28; Zr -1.67 -0.34 -2.12; Zr 0.60 -2.55 0.86; Cu -1.37 2.24 -1.33; Cu 0.55 1.54 -2.69; Zr -0.05 -0.86 3.05; Zr 1.49 2.77 -0.50; Cu -3.54 0.11 0.05"}, "moving_most_across_the_top": "the guest", "at_the_end": {"neighbours": {"Cu": {"count": 2, "shortest_Å": 2.71, "mean_Å": 2.83}, "Zr": {"count": 9, "shortest_Å": 2.57, "mean_Å": 2.92}}, "charge_e": -2.0, "volume_Å³": 24.6, "moment_μB": 0.0, "cell's_moment_μB": 1.3}, "jump_Å": 3.3, "neighbours_left_behind": 6, "other_atoms_that_moved_over_1_Å": ["Zr 1.2"], "band": [[0.0, 0.0], [0.0, 0.08], [0.2, 0.41], [0.6, 1.03], [1.2, 1.62], [1.8, 1.91], [2.4, 1.38], [2.9, 0.68], [3.2, 0.19], [3.3, -0.01], [3.3, -0.07]], "moved_with_spin": false, "rise_in_the_cell's_pressure_from_start_to_top_GPa": 0.3, "estimated_change_at_a_relaxed_volume_eV": {"barrier": 0.0}}}, {"hop": 4, "cell": 3, "between_sites_of": "Cu", "barrier_eV": {"r²SCAN": 0.13, "PBEsol": 0.13, "RPBE": 0.1}, "end_over_start_eV": {"r²SCAN": -0.41, "PBEsol": -0.46, "RPBE": -0.35}, "substitution_energy_eV": {"r²SCAN": -1.2, "PBEsol": -1.05, "RPBE": -1.13}, "binding_to_the_vacancy_eV": {"r²SCAN": 0.29, "PBEsol": 0.27, "RPBE": 0.21}, "activation_over_the_host's_own_atom_eV": {"r²SCAN": -0.28, "PBEsol": -0.2, "RPBE": -0.2}, "barrier_of_the_host's_own_atom_eV": {"r²SCAN": 0.12, "PBEsol": 0.07, "RPBE": 0.08}, "log10_of_the_hop's_rate_per_s": {"100 °C": {"r²SCAN": 11.2, "PBEsol": 11.1, "RPBE": 11.5, "spread": 0.4}, "400 °C": {"r²SCAN": 12.2, "PBEsol": 12.2, "RPBE": 12.4, "spread": 0.2}}, "in_r²SCAN": {"with_no_vacancy": {"distance_from_the_site_Å": 0.1, "neighbours": {"Cu": {"count": 3, "shortest_Å": 2.51, "mean_Å": 2.6}, "Zr": {"count": 7, "shortest_Å": 2.56, "mean_Å": 2.83}}, "charge_e": null, "moment_μB": 0.0, "cell's_moment_μB": 0.1}, "at_the_start": {"neighbours": {"Cu": {"count": 2, "shortest_Å": 2.77, "mean_Å": 2.8}, "Zr": {"count": 7, "shortest_Å": 2.63, "mean_Å": 2.82}}, "charge_e": null, "moment_μB": 0.0, "cell's_moment_μB": 0.8}, "at_the_top": {"neighbours": {"Cu": {"count": 1, "shortest_Å": 3.16, "mean_Å": 3.16}, "Zr": {"count": 6, "shortest_Å": 2.67, "mean_Å": 2.81}}, "charge_e": -1.64, "volume_Å³": 25.4, "moment_μB": 0.0, "cell's_moment_μB": 0.4, "atoms_near": "Zr -1.27 -2.29 0.55; Zr -0.01 2.36 -1.25; Zr -2.61 0.65 -0.20; Zr 2.68 0.26 -0.51; Zr 1.71 -1.88 1.63; Zr 1.08 -2.16 -1.87; Cu 1.26 2.69 1.11; Cu -1.60 -1.81 -2.11; Cu -1.30 2.80 1.13; Cu -0.58 -1.31 3.00; Cu 1.50 0.46 -2.98; Cu 2.67 0.93 2.04"}, "moving_most_across_the_top": "the guest", "at_the_end": {"neighbours": {"Cu": {"count": 4, "shortest_Å": 2.7, "mean_Å": 2.79}, "Zr": {"count": 7, "shortest_Å": 2.79, "mean_Å": 2.88}}, "charge_e": null, "moment_μB": 0.0, "cell's_moment_μB": 0.0}, "jump_Å": 1.79, "neighbours_left_behind": 4, "other_atoms_that_moved_over_1_Å": [], "band": [[0.0, 0.0], [0.2, 0.05], [0.7, 0.18], [1.0, 0.07], [1.4, -0.18], [1.7, -0.33], [1.8, -0.35]], "moved_with_spin": false, "rise_in_the_cell's_pressure_from_start_to_top_GPa": -0.17, "estimated_change_at_a_relaxed_volume_eV": {"barrier": 0.0}}}], "run_times": ["r²SCAN relaxations and elastic bands in our DFT code, for a hop into a vacancy, 2 runs (99 atoms): 26 to 31 s each on one H100.", "searches for lower electronic states, and single points in r²SCAN, PBEsol and RPBE, in our DFT code, 10 runs (99 to 100 atoms): 63 to 304 s each on one H200.", "a search for paths on the learned potential PET-MAD-S 1.6, 4 runs (99 atoms): 397 to 710 s each on 4 vCPUs (AMD EPYC).", "r²SCAN relaxations and elastic bands in our DFT code, for a hop into a vacancy, 4 runs (99 atoms): 511 to 1,129 s each on 16 vCPUs (AMD EPYC).", "r²SCAN relaxations in our DFT code, of a guest on the host's site, 4 runs (100 atoms): 182 to 221 s each on 8 vCPUs (AMD EPYC).", "searches for lower electronic states, and single points in r²SCAN, PBEsol and RPBE, in our DFT code, 4 runs (100 atoms): 1,535 to 3,769 s each on 16 vCPUs (AMD EPYC).", "r²SCAN relaxations and elastic bands in our DFT code, for a hop into a vacancy, 2 runs (99 atoms): 30 to 34 s each on one H200.", "r²SCAN relaxation of an element's crystal in our DFT code, 3 runs (1 to 2 atoms): 9 to 12 s each on 8 vCPUs (AMD EPYC).", "PBEsol relaxation of an element's crystal in our DFT code, 3 runs (1 to 2 atoms): 7 to 8 s each on 8 vCPUs (AMD EPYC).", "RPBE relaxation of an element's crystal in our DFT code, 3 runs (1 to 2 atoms): 8 to 9 s each on 8 vCPUs (AMD EPYC).", "searches for lower electronic states, and single points in r²SCAN, PBEsol and RPBE, in our DFT code (100 atoms): 48 s on one H100."]}